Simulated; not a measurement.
{"formula": "Sr5Ag2N", "space_group": "Fmmm", "property": "optical response and colour of a metal", "method": {"name": "r²SCAN+rVV10", "program": "dft", "known_error": "In our tests on 21 metals, its reflectance near 633 nm missed the measured one by 4 percentage points in the median, but by 19 to 28 in copper, TiN and AuAl₂, and in an earlier test by 38 in VN."}, "notes": ["The spectrum is that of independent particles, without local fields or spin–orbit coupling. The free electrons' damping isn't calculated, but taken as 0.1 eV. The transitions between bands are smeared by 0.1 eV, and their lifetimes, which would smooth peaks and dips, are left out.", "A reflectance is a flat surface's at normal incidence, and the colour is that of its mirror reflection in daylight. They and ε are means over polarisations. The film is free-standing and has that mean ε, and the sunlight is AM1.5G. The sphere is far smaller than the wavelength, and a value for a range is a mean over photon energy. The dip is the lowest clear local minimum from 390 to 750 nm, and its place is only rough.", "r²SCAN+rVV10 puts the filled d bands of Ag too high, so any transitions from them begin too low, in a true metal by some tenths of an eV. Local fields would change ε most for light polarised perpendicular to its layers.", "The lowest plasmon is taken as the first energy at which ε₁ rises through zero with an ε₂ under 2, or under 5 if that zero is sharp. The strongest peak of energy loss can lie far higher."], "values": {"unscreened_plasma_energy_of_free_electrons_eV": 2.69, "least_unscreened_plasma_energy_over_polarisations_eV": 2.32, "polarisation_of_plasmon_and_onset": "along a", "lowest_plasmon_eV": 4.32, "interband_onset_eV": null, "width_of_clear_window_above_plasmon_eV": 0.0, "reflectance_percent": {"450 nm": 35, "550 nm": 30, "633 nm": 41, "650 nm": 43}, "permittivity_at_633_nm": {"ε1": -2.0, "ε2": 5.0}, "dip_in_reflectance": {"wavelength_nm": 550, "reflectance_percent": 30}, "interband_ε2": {"0.5 eV": 31, "0.75 eV": 24, "1 eV": 19, "1.25 eV": 13, "1.5 eV": 8.0, "2 eV": 4.6, "3 eV": 6.0, "5 eV": 2.3}, "plasmonic_quality_−ε1/ε2_at_633_nm": 0.39, "colour_CIELAB": {"L*": 64, "a*": 9, "b*": -4, "C*": 9}, "sunlight_absorbed_by_an_opaque_piece_percent": 50, "daylight_through_a_10_nm_film_percent": 61, "width_of_hyperbolic_range_eV": 0.0, "absorption_of_a_small_sphere_in_water_um2_per_um3": {"400 to 700 nm": 36, "700 to 1350 nm": 14}, "mean_interband_ε2_from_800_to_2500_nm": 18}, "structure": {"cell": {"a": 5.234, "b": 13.559, "c": 15.337}, "sites": [["Sr", "4a", 0, 0, 0], ["Sr", "16m", 0, 0.1334, 0.3784], ["Ag", "8i", 0, 0, 0.2084], ["N", "4b", 0, 0, 0.5]], "relaxed_in": "r²SCAN+rVV10", "starting_structure": "a calculated one from the Alexandria database"}, "ground_state": {"method": "r²SCAN+rVV10", "program": "dft", "energy_above_hull_meV_per_atom": 74, "magnetic_order": "none"}, "notes_on_the_results": {"notes": ["The free electrons' plasma energy is 2.69 eV (3.2 along a, 2.5 along b and 2.3 along c). The plasmon is given for light polarised along a, where the crystal conducts best. That polarisation's ε₁ first rises through zero at 3.53 eV, but with an ε₂ of 3.0 that is too damped to count as a plasmon. With such a loss a zero counts only if its width is under a fifth of its energy, and this one's width is 1.55 eV. The lowest zero that is sharp, or has little loss, is the plasmon at 4.32 eV. By axis, the lowest plasmons are: 4.32 eV (a zero at 3.53 eV is too damped) along a, none under 8 eV (a zero at 2.14 eV is too damped) along b and 4.29 eV (a zero at 1.99 eV is too damped) along c.", "Up to 8 eV, the mean ε₂ of the transitions between bands has local peaks of 6.2 at 2.7 eV and 2.9 at 5.6 eV. For light polarised along a, the ε₂ of the transitions between bands is already over 1 at 0.3 eV, the lowest energy that is looked at, so no onset is given. It is over 1 at the plasmon, so no clear window, in which it would stay under 1, opens there.", "At 633 nm, by axis, ε is −3.7 + 7.0i along a, −1.8 + 3.5i along b and −0.34 + 4.4i along c. Depending on the polarisation, it reflects 51% along a, 41% along b and 31% along c, a contrast of 20 points.", "Between 0.5 and 5 eV, a small sphere of it in water absorbs with its most prominent peak at 3.72 eV, where its cross-section for each volume is 80 μm² per μm³ and ε is −1.8 + 2.4i for the polarisation that absorbs most. The sphere's plasmon needs ε₁ near −3.5 and a small ε₂.", "From 2.00 eV to 2.93 eV, ε₁ is negative for one polarisation and positive for another, and that is the widest of several such stretches. But to count as hyperbolic it has to be larger in size than ε₂ in both, and no such range is 0.05 eV wide. Within that stretch it comes nearest at 2.17 eV, where ε is −2.7 + 5.5i along a, 0.32 + 3.4i along b and 2.1 + 4.3i along c."]}, "run_times": {"this_property": ["r²SCAN+rVV10 single point with independent-particle optics (8 atoms, 324 k-points, 146 bands, k·p interpolation between the k-points): 63 s on 16 vCPUs (Intel Xeon)."]}}